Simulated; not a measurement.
{"formula": "HfNiAl5", "space_group": "P4/mmm", "property": "relaxed structure and formation energy", "method": {"name": "r²SCAN", "program": "dft", "known_error": "On alloys and other crystals with few anions or none in our tests, it missed measured formation enthalpies by 0.05 eV per atom and volumes by 1.5% on average. Its competing phases and elements may have used any of our builds. Put on one zero, their energies agreed within 0.13 meV per atom in nine of ten, but about one magnetic run in fifty ended in another state."}, "notes": ["A learned potential took the relaxation's first steps, and DFT finished it. No distortion of lower symmetry was looked for, except any that an order of spins or orbitals brings, so the crystal may be unstable against one.", "The values with spin–orbit coupling rest on a further run, with no atom moved. All the others leave it out.", "The hull is built from a list of measured and predicted phases of these elements, in the same method. Most of those were relaxed by a learned potential and then loosely by DFT, which in a few left the potential's cell as it was.", "In our tests the cohesive energies of 22 transition metals missed by 0.4 eV per atom on average, and a compound carries its elements' errors in proportion.", "The states at the Fermi level are averaged over about 0.1 eV.", "A label such as Al1 counts that element's sites, in the structure's order.", "The formation energy is relative to hcp Hf, ferromagnetic fcc Ni and fcc Al.", "Our list of phases has no other structure of this formula, so none was compared."], "values": {"formation_energy_eV_per_atom": -0.455, "energy_above_hull_meV_per_atom": 27, "cohesive_energy_eV_per_atom": 4.59, "band_gap_eV": 0.0, "states_at_fermi_level_per_eV_per_atom": 0.33, "unenhanced_sommerfeld_coefficient_mJ_per_K2_per_mol_of_atoms": 0.79, "density_g_per_cm3": 5.55, "volume_Å3_per_atom": 15.91, "magnetic_order": "none", "formation_energy_with_spin_orbit_eV_per_atom": -0.454, "band_gap_with_spin_orbit_eV": 0.0, "states_at_fermi_level_with_spin_orbit_per_eV_per_atom": 0.33, "dimensions_of_bonding": 3, "is_polar": false, "nearest_neighbours_Å": {"Ni–Al": 2.44, "Al–Al": 2.63, "Hf–Al": 2.86}, "neighbours": {"Hf": "12 Al (8 at 2.86 and 4 at 2.90 Å)", "Ni": "8 Al at 2.44 Å [cube]", "Al1": "8 Al at 2.86 Å and 4 Hf at 2.90 Å [cuboctahedron]", "Al2": "2 Ni at 2.44 Å, 7 Al (1 at 2.63, 2 at 2.86 and 4 at 2.90 Å) and 2 Hf at 2.86 Å"}, "shortest_distances_of_other_pairs_Å": {"Hf–Ni": 3.32}, "lowest_mixture_of_other_formulas": [{"formula": "HfAl3", "space_group": "I4/mmm", "share_of_atoms": 0.571, "formation_energy_eV_per_atom": -0.439, "structure_is_from": "the Materials Project"}, {"formula": "Ni2Al3", "space_group": "P-3m1", "share_of_atoms": 0.238, "formation_energy_eV_per_atom": -0.64, "structure_is_from": "the Materials Project"}, {"formula": "NiAl3", "space_group": "Pnma", "share_of_atoms": 0.191, "formation_energy_eV_per_atom": -0.412, "structure_is_from": "the Materials Project"}], "energy_above_that_mixture_meV_per_atom": 27}, "structure": {"cell": {"a": 4.097, "c": 6.635}, "sites": [["Hf", "1a", 0, 0, 0], ["Ni", "1b", 0, 0, 0.5], ["Al", "1c", 0.5, 0.5, 0], ["Al", "4i", 0, 0.5, 0.3016]], "relaxed_in": "r²SCAN", "before_relaxation": {"source": "a calculated one from the Alexandria database", "space_group": "P4/mmm", "cell": {"a": 4.118, "c": 6.632}, "sites": [["Hf", "1a", 0, 0, 0], ["Ni", "1b", 0, 0, 0.5], ["Al", "1c", 0.5, 0.5, 0], ["Al", "4i", 0, 0.5, 0.3007]]}}, "notes_on_the_results": {"notes": ["The relaxed crystal is itself among the listed phases, one from Alexandria.", "No lower state came from starting with parallel or opposed spins."]}, "run_times": {"relaxation_and_ground_state": ["The learned potential PET-OMat, first guess at the structure, which DFT may not use (7 atoms): 11 s on 4 vCPUs (Intel Xeon).", "r²SCAN single point, 10 runs: from 6 s (7 atoms, 294 k-points, light settings) to 17 s (14 atoms, 144 k-points, spin-polarised, light settings) on 4 vCPUs (AMD EPYC), summing to 1.8 min.", "r²SCAN relaxation (7 atoms, 384 k-points, 5 steps): 12 s on 4 vCPUs (AMD EPYC).", "r²SCAN relaxation (7 atoms, 720 k-points, 4 steps): 6 s on 16 vCPUs (AMD EPYC).", "r²SCAN single point with band energies (7 atoms, 384 k-points, bands at 193 k-points): 12 s on 4 vCPUs (AMD EPYC).", "r²SCAN single point with density of states (7 atoms, 245 k-points, 1,960-point k-mesh for the density of states): 10 s on 4 vCPUs (AMD EPYC).", "r²SCAN+SOC single point with density of states (7 atoms, 245 k-points, 1,960-point k-mesh for the density of states): 10 s on 16 vCPUs (AMD EPYC).", "Together these used 14 vCPU-minutes."]}}